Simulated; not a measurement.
{"formula": "TlNO3", "space_group": "Pnma", "property": "surface energy and band edges", "of": {"face": "(0 1 0)", "termination": "half a plane of Tl, with O at 0.89 Å beneath it as cut"}, "method": {"name": "r²SCAN on a slab", "program": "dft"}, "notes": ["The cut leaves half of one plane on each side, and a face that ends in a whole plane can have very different values.", "The cut breaks 23.7 Tl–O (2.91 to 3.25 Å) bonds per nm², besides 7.9 Tl–O (3.42 to 3.50 Å) contacts, for the two new faces together.", "The slab is bare and stoichiometric. A learned potential (PET-OMat) chose its cut and starting positions, from which r²SCAN relaxed it, with its middle held.", "The values leave out spin–orbit coupling.", "The remaining notes are on the crystal's structure and ground state.", "The gap in r²SCAN is typically 20 to 30% too narrow, by our tests."], "caution": "Some of these results are doubtful; see the notes after them.", "structure": {"cell": {"a": 12.215, "b": 7.941, "c": 6.21}, "sites": [["Tl", "8d", 0.1261, 0.0047, 0.2094], ["N", "4c", 0.109, 0.25, 0.7367], ["N", "4c", 0.3608, 0.25, 0.1641], ["O", "4c", 0.0384, 0.25, 0.8866], ["O", "4c", 0.2917, 0.25, 0.011], ["O", "4c", 0.3265, 0.25, 0.3529], ["O", "4c", 0.4604, 0.25, 0.1201], ["O", "8d", 0.1428, 0.1128, 0.6655]], "relaxed_in": "r²SCAN", "starting_structure": "a measured one from the Crystallography Open Database", "slab": {"atoms": 80, "thickness_A": 15.9, "surface_cell": {"a": 6.21, "b": 12.21, "gamma": 90.0}}}, "values": {"surface_energy_J_per_m2": null, "ionisation_energy_eV": null, "electron_affinity_eV": null}, "ground_state": {"method": "r²SCAN", "program": "dft", "energy_above_hull_meV_per_atom": 0, "magnetic_order": "none"}, "notes_on_the_results": {"notes": ["More than 3.5 Å below the face, neighbouring atoms move 0.5 Å against each other as the slab relaxes, so it may no longer be a piece of this crystal. So its figures are unreliable, and none is given as a value."], "on_the_method": {"known_error": "None applies, since it gives no value."}}, "run_times": {"this_property": ["The learned potential PET-OMat, first guess at the structure, which DFT may not use (40 atoms): 11 s on 4 vCPUs (Intel Xeon).", "The learned potential PET-OMat, screening and relaxations of candidate slabs, 4 runs: from 3.8 min (at most 128 atoms, 1 face) to 23 min (at most 128 atoms, 12 faces) on 16 vCPUs, summing to 42 min.", "r²SCAN relaxation in a fixed cell, 5 runs (cell with vacuum): from 30 s (80 atoms, 9 k-points, 6 steps) to 1.9 min (200 atoms, 4 k-points, 6 steps) on 16 vCPUs (AMD EPYC), summing to 5.3 min.", "r²SCAN single point, 7 runs (cell with vacuum): from 7 s (80 atoms, 2 k-points) to 75 s (200 atoms, 4 k-points) on 16 vCPUs (AMD EPYC), summing to 4.2 min.", "r²SCAN single point, 2 runs (40 atoms, 4 k-points, cell with vacuum): 22 to 23 s each on 4 vCPUs.", "r²SCAN single point, 7 runs: from 16 s (40 atoms, 24 k-points) to 2.9 min (80 atoms, 8 k-points, cell with vacuum) on 4 vCPUs, summing to 6.9 min.", "r²SCAN single point with band energies, 4 runs (cell with vacuum): from 47 s (80 atoms, 12 k-points, bands at 16 k-points) to 3.8 min (200 atoms, 4 k-points, bands at 12 k-points) on 16 vCPUs (AMD EPYC), summing to 7.0 min.", "r²SCAN single point with band energies (40 atoms, 12 k-points, bands at 1 k-point): 19 s on 4 vCPUs (Intel Xeon).", "HSE06 single point with band energies (40 atoms, 12 k-points, bands at 2 k-points): 36 s on 16 vCPUs (AMD EPYC).", "HSE06 single point, 4 runs (cell with vacuum): from 14 s (40 atoms, 4 k-points) to 2.3 min (120 atoms, 2 k-points) on 16 vCPUs (AMD EPYC), summing to 3.8 min.", "r²SCAN relaxation in a fixed cell (80 atoms, 6 k-points, cell with vacuum, 7 steps): 5 s on one H100 GPU.", "r²SCAN relaxation in a fixed cell (80 atoms, 6 k-points, cell with vacuum, 12 steps): 98 s on 16 vCPUs (AMD EPYC).", "r²SCAN relaxation in a fixed cell, 2 runs (40 atoms, 9 k-points, cell with vacuum): 55 s (12 steps) and 82 s (11 steps) on 4 vCPUs.", "r²SCAN single point with band energies (40 atoms, 18 k-points, bands at 1 k-point): 13 s on 4 vCPUs (AMD EPYC 9R45).", "Together these used 18 vCPU-hours and 5 s of an H100.", "These runs were for 5 cuts of its faces together."]}}